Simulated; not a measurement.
{"material": "amorphous Si₀.₉Mg₀.₁O₁.₉ on InSb", "family": "amorphous insulators on silicon, germanium and other cubic channels", "design": {"channel": "InSb", "host": "Si", "guest": "Mg", "share": 0.1, "nitrogen": 0}, "what": "one periodic stack of amorphous Si₀.₉Mg₀.₁O₁.₉ and InSb(001), with two interfaces", "formula": "In48Mg7O145Sb40Si63", "method": "A stack is periodic, with two abrupt interfaces on InSb(001), and has no native oxide, interlayer, hydrogen or fixed charge. Both of the channel's faces end in In. The insulator has just enough extra anions to take the electrons of the faces' cut bonds. The insulator was melted and quenched between the faces by the learned potential PET-MAD, with every mass set to 25 u, under restraints that keep the channel whole, its back bonds free of anions, the anions apart and the film unpolarised. Then r²SCAN relaxed it for up to about eight steps at one k-point, with the channel's inner planes held, and lined up the two sides by the potentials at their atoms. The insulator's edges are medians over 6 cells of the glass alone, which PET-MAD quenched and r²SCAN relaxed. They are from PBE0 with 1/ε∞ of exact exchange, in one snapshot of PET-MAD's zero-point and 300 K vibrations. The channel's edges are HSE06's at r²SCAN's lattice, with the valence edge raised as spin–orbit coupling raises r²SCAN's. The code is our DFT code, but for the channel's lattice and spin–orbit shift and the glass's ε∞, which are VASP's.", "check_against_measurements": {"summary": "This method failed its check, against internal photoemission from one group on 12 channels and photoemission from seven groups on silicon. Between channels, a change in the insulator's conduction edge over the channel's valence edge was 0.68 eV off (root mean square), where 0.5 was allowed and predicting no change gives 0.70. A change of insulator was 0.69 eV off for electrons, against 0.64, and 0.87 for holes, against 0.92. Without silica, both were about twice as far off as predicting no change. Against internal photoemission, the conduction edges of insulators other than silica lay 0.5 eV too low on silicon, on average, and 0.5 eV too high on germanium. Barriers for holes were 0.7 eV too high on average, and Al₂O₃'s and HfO₂'s on silicon 0.9 to 2.3 eV too high. Nine of the alloy channels weren't compared, SiGe among them. The channel's gap, which the barrier for electrons subtracts, is unchecked, as are the density, the permittivity and the bonds.", "properties": {}}, "caveats": ["The potential feels no long-range field, and it sets where the ions near the interface end up, and so the interface's dipole. Melting eight pairs again in r²SCAN moved their mean barriers by up to 0.7 eV, and the standard errors leave that out.", "A stack has a gap if r²SCAN gives it over 0.3 eV at its one k-point. The others are averaged in, and the mean is unsound if they are the majority.", "By our own rule, a cell is partly crystallised if its cations' strongest Bragg peak is over half a perfect crystal's. Glassy ones have 0.15 to 0.4 of it, and some lie between.", "The hybrid's gaps of these glasses can miss those of real films by about 2 eV either way. Silica's is 9.9 eV against a measured 8.9 (Afanas'ev and Stesmans, 2000)."], "caution": "Some of these results are doubtful; see the notes after them.", "this_stack": {"electron_barrier_ev": 4.693, "hole_barrier_ev": 4.157, "r2scan_gap_at_one_k_point_ev": 1.008}, "mean_of_all_stacks": {"electron_barrier_ev": 4.613, "hole_barrier_ev": 4.239, "percent_with_a_gap": 90.0}, "partly_crystallised": false, "strongest_bragg_peak_of_the_cations": 0.118, "mean_atom_of_the_channel_faces": {"bonds_to_insulator_anions": 2.0, "bonds_to_insulator_cations": 0.062, "bonds_along_the_face": 0.0, "share_with_under_four_bonds": 0.125}, "largest_force_left_ev_angstrom": 0.098, "quench_ps": 13.8, "structure_from_learned_potential": {"lattice_angstrom": [[13.113, 0.0, 0.0], [0.0, 13.113, 0.0], [0.0, 0.0, 35.957]], "sites_fractional": [["In", 0.0285, 0.0437, 0.4546], ["In", 0.2531, 0.2573, 0.4436], ["In", 0.0113, 0.5286, 0.4556], ["In", 0.2502, 0.7476, 0.4498], ["In", 0.4788, 0.9427, 0.4659], ["In", 0.7597, 0.2699, 0.4489], ["In", 0.4629, 0.4656, 0.4629], ["In", 0.7545, 0.7351, 0.4473], ["Sb", 0.1163, 0.3849, 0.4083], ["Sb", 0.3898, 0.11, 0.4159], ["Sb", 0.1259, 0.8869, 0.4116], ["Sb", 0.3799, 0.6143, 0.4117], ["Sb", 0.6103, 0.3788, 0.4107], ["Sb", 0.8799, 0.1309, 0.4076], ["Sb", 0.6181, 0.8699, 0.4117], ["Sb", 0.8833, 0.6194, 0.4033], ["In", 0.0012, 0.2526, 0.3629], ["In", 0.2562, 0.0045, 0.3658], ["In", 0.0049, 0.7563, 0.3645], ["In", 0.2499, 0.5006, 0.3643], ["In", 0.5, 0.2447, 0.3656], ["In", 0.749, 0.9989, 0.3666], ["In", 0.4992, 0.7472, 0.3649], ["In", 0.7443, 0.4949, 0.3647], ["Sb", 0.125, 0.125, 0.3191], ["Sb", 0.375, 0.375, 0.3191], ["Sb", 0.125, 0.625, 0.3191], ["Sb", 0.375, 0.875, 0.3191], ["Sb", 0.625, 0.125, 0.3191], ["Sb", 0.875, 0.375, 0.3191], ["Sb", 0.625, 0.625, 0.3191], ["Sb", 0.875, 0.875, 0.3191], ["In", 0.0, 0.0, 0.2735], ["In", 0.25, 0.25, 0.2735], ["In", 0.0, 0.5, 0.2735], ["In", 0.25, 0.75, 0.2735], ["In", 0.5, 0.0, 0.2735], ["In", 0.75, 0.25, 0.2735], ["In", 0.5, 0.5, 0.2735], ["In", 0.75, 0.75, 0.2735], ["Sb", 0.125, 0.375, 0.2279], ["Sb", 0.375, 0.125, 0.2279], ["Sb", 0.125, 0.875, 0.2279], ["Sb", 0.375, 0.625, 0.2279], ["Sb", 0.625, 0.375, 0.2279], ["Sb", 0.875, 0.125, 0.2279], ["Sb", 0.625, 0.875, 0.2279], ["Sb", 0.875, 0.625, 0.2279], ["In", 0.0, 0.25, 0.1823], ["In", 0.25, 0.0, 0.1823], ["In", 0.0, 0.75, 0.1823], ["In", 0.25, 0.5, 0.1823], ["In", 0.5, 0.25, 0.1823], ["In", 0.75, 0.0, 0.1823], ["In", 0.5, 0.75, 0.1823], ["In", 0.75, 0.5, 0.1823], ["Sb", 0.125, 0.125, 0.1368], ["Sb", 0.375, 0.375, 0.1368], ["Sb", 0.125, 0.625, 0.1368], ["Sb", 0.375, 0.875, 0.1368], ["Sb", 0.625, 0.125, 0.1368], ["Sb", 0.875, 0.375, 0.1368], ["Sb", 0.625, 0.625, 0.1368], ["Sb", 0.875, 0.875, 0.1368], ["In", 0.0019, 0.9989, 0.0921], ["In", 0.2424, 0.259, 0.0898], ["In", 0.0207, 0.4816, 0.0934], ["In", 0.2463, 0.7533, 0.0911], ["In", 0.4962, 0.0029, 0.0942], ["In", 0.7428, 0.2537, 0.0929], ["In", 0.5061, 0.4916, 0.0913], ["In", 0.7485, 0.7539, 0.095], ["Sb", 0.1307, 0.3855, 0.035], ["Sb", 0.3672, 0.1213, 0.0504], ["Sb", 0.1143, 0.8684, 0.0447], ["Sb", 0.3747, 0.6238, 0.0486], ["Sb", 0.6451, 0.3897, 0.045], ["Sb", 0.8747, 0.1311, 0.0511], ["Sb", 0.6307, 0.8842, 0.0534], ["Sb", 0.8862, 0.6211, 0.0621], ["In", 0.9351, 0.3059, 0.0085], ["In", 0.2217, 0.0192, 0.0062], ["In", 0.9982, 0.712, 0.0059], ["In", 0.2532, 0.5433, 0.9903], ["In", 0.4988, 0.2596, 0.018], ["In", 0.7558, 0.9967, 0.0063], ["In", 0.5105, 0.7543, 0.0118], ["In", 0.788, 0.5496, 0.0004], ["O", 0.4821, 0.6595, 0.9504], ["Si", 0.0956, 0.7777, 0.8609], ["Si", 0.1279, 0.077, 0.7009], ["O", 0.8593, 0.8434, 0.4628], ["Si", 0.1428, 0.653, 0.6501], ["O", 0.425, 0.0189, 0.7326], ["O", 0.135, 0.8548, 0.5688], ["O", 0.9639, 0.768, 0.5918], ["O", 0.1066, 0.1257, 0.9944], ["O", 0.7047, 0.8408, 0.7221], ["O", 0.838, 0.0632, 0.9034], ["Si", 0.6296, 0.8069, 0.6884], ["O", 0.8773, 0.0026, 0.833], ["Mg", 0.9456, 0.2729, 0.8329], ["O", 0.396, 0.6717, 0.8818], ["O", 0.3621, 0.8359, 0.4849], ["O", 0.0729, 0.5184, 0.8447], ["O", 0.3776, 0.6925, 0.7494], ["O", 0.5259, 0.9586, 0.7881], ["O", 0.7707, 0.8416, 0.6016], ["Si", 0.52, 0.292, 0.8751], ["Si", 0.4455, 0.3979, 0.9448], ["O", 0.8634, 0.6843, 0.9722], ["O", 0.3846, 0.4819, 0.6325], ["O", 0.1179, 0.1792, 0.6758], ["Mg", 0.7963, 0.2544, 0.5723], ["O", 0.4767, 0.011, 0.93], ["Si", 0.1992, 0.8712, 0.6706], ["O", 0.8681, 0.3609, 0.8005], ["O", 0.6629, 0.6948, 0.6727], ["Si", 0.5028, 0.4898, 0.6149], ["O", 0.1995, 0.5916, 0.7568], ["O", 0.7837, 0.2542, 0.9198], ["O", 0.5462, 0.6023, 0.7204], ["O", 0.6241, 0.849, 0.8363], ["O", 0.7758, 0.2049, 0.6196], ["O", 0.3466, 0.4707, 0.9491], ["O", 0.6266, 0.0726, 0.7353], ["O", 0.9397, 0.8442, 0.942], ["O", 0.6325, 0.8804, 0.653], ["O", 0.4644, 0.3787, 0.9003], ["Si", 0.2814, 0.1106, 0.8427], ["Si", 0.2608, 0.3999, 0.5198], ["Si", 0.7406, 0.1233, 0.7344], ["O", 0.3078, 0.6465, 0.8164], ["O", 0.0405, 0.5841, 0.6486], ["O", 0.2048, 0.3768, 0.8183], ["Si", 0.4303, 0.2374, 0.7964], ["O", 0.8584, 0.8337, 0.5358], ["O", 0.736, 0.1055, 0.9663], ["O", 0.2718, 0.656, 0.9456], ["Si", 0.8577, 0.9089, 0.5002], ["O", 0.7576, 0.4738, 0.522], ["O", 0.0662, 0.3827, 0.6753], ["O", 0.1321, 0.6393, 0.4711], ["O", 0.2748, 0.6918, 0.5162], ["O", 0.1535, 0.7054, 0.8924], ["O", 0.5751, 0.5218, 0.6502], ["O", 0.1452, 0.1531, 0.4744], ["Si", 0.6502, 0.8593, 0.6083], ["O", 0.828, 0.4212, 0.737], ["O", 0.1651, 0.8158, 0.8262], ["O", 0.221, 0.4518, 0.8867], ["O", 0.3294, 0.1998, 0.6002], ["Si", 0.3565, 0.41, 0.7445], ["Mg", 0.7428, 0.5639, 0.7573], ["O", 0.7532, 0.3283, 0.677], ["O", 0.1539, 0.69, 0.6076], ["O", 0.455, 0.8867, 0.9887], ["Si", 0.9936, 0.5995, 0.8271], ["Si", 0.4015, 0.9314, 0.952], ["Si", 0.456, 0.6888, 0.7144], ["O", 0.0945, 0.6407, 0.9677], ["O", 0.6405, 0.3129, 0.8702], ["O", 0.5286, 0.9386, 0.5182], ["Si", 0.8797, 0.858, 0.5801], ["O", 0.7743, 0.1356, 0.6918], ["O", 0.0622, 0.1627, 0.5424], ["Si", 0.5941, 0.9633, 0.8255], ["Si", 0.8086, 0.4553, 0.8248], ["O", 0.165, 0.3137, 0.5206], ["O", 0.6295, 0.1013, 0.543], ["Si", 0.0166, 0.1768, 0.7625], ["Si", 0.4742, 0.0729, 0.8916], ["Si", 0.1616, 0.1855, 0.5183], ["Si", 0.0108, 0.4928, 0.6767], ["Si", 0.0464, 0.2689, 0.6553], ["O", 0.7563, 0.9813, 0.5028], ["O", 0.2257, 0.5693, 0.665], ["O", 0.2496, 0.873, 0.6297], ["O", 0.0333, 0.5489, 0.7161], ["O", 0.9463, 0.2627, 0.7413], ["O", 0.6911, 0.1617, 0.4793], ["Si", 0.8086, 0.2221, 0.6609], ["Si", 0.2603, 0.8904, 0.8147], ["O", 0.6962, 0.0239, 0.8147], ["O", 0.0706, 0.4331, 0.7717], ["O", 0.4694, 0.2912, 0.8344], ["O", 0.8056, 0.8648, 0.7853], ["O", 0.4385, 0.066, 0.5632], ["O", 0.3736, 0.5029, 0.7735], ["Si", 0.3103, 0.9709, 0.7324], ["O", 0.2941, 0.9852, 0.9585], ["Si", 0.5521, 0.6758, 0.565], ["O", 0.195, 0.5061, 0.5202], ["Si", 0.62, 0.7334, 0.8217], ["O", 0.8648, 0.3546, 0.476], ["Si", 0.0929, 0.2118, 0.8825], ["O", 0.001, 0.709, 0.8476], ["O", 0.766, 0.8644, 0.9765], ["O", 0.0427, 0.0843, 0.7343], ["Si", 0.522, 0.0509, 0.7577], ["O", 0.6856, 0.6719, 0.8529], ["Si", 0.7585, 0.7791, 0.7566], ["Si", 0.8183, 0.1446, 0.9375], ["O", 0.6635, 0.7211, 0.7805], ["Si", 0.8299, 0.7899, 0.9508], ["O", 0.3608, 0.0875, 0.8756], ["Si", 0.1625, 0.709, 0.9383], ["Si", 0.4573, 0.7366, 0.9151], ["Si", 0.3253, 0.1113, 0.571], ["O", 0.4957, 0.5858, 0.5871], ["O", 0.3216, 0.3812, 0.4791], ["O", 0.7718, 0.7607, 0.9123], ["Si", 0.7573, 0.2891, 0.8779], ["O", 0.8235, 0.1461, 0.5374], ["O", 0.6914, 0.6122, 0.4721], ["O", 0.5139, 0.7953, 0.7064], ["O", 0.2831, 0.9099, 0.7713], ["Si", 0.3914, 0.7153, 0.8375], ["O", 0.2414, 0.3695, 0.7446], ["Si", 0.8799, 0.0947, 0.8623], ["O", 0.191, 0.1757, 0.861], ["O", 0.5275, 0.3813, 0.5994], ["O", 0.9302, 0.2374, 0.6659], ["O", 0.2736, 0.1468, 0.5304], ["O", 0.7499, 0.2359, 0.7556], ["O", 0.6396, 0.6205, 0.9922], ["Si", 0.5823, 0.5812, 0.9553], ["O", 0.7101, 0.5182, 0.7024], ["O", 0.0556, 0.8782, 0.8829], ["O", 0.8233, 0.683, 0.7459], ["O", 0.5445, 0.4656, 0.9589], ["Si", 0.3432, 0.5365, 0.6696], ["O", 0.6506, 0.6328, 0.5435], ["O", 0.2356, 0.0012, 0.8315], ["O", 0.9906, 0.1482, 0.8718], ["O", 0.1229, 0.2351, 0.7739], ["Mg", 0.3938, 0.3249, 0.5931], ["O", 0.1355, 0.8284, 0.948], ["O", 0.5874, 0.7589, 0.5953], ["O", 0.5094, 0.1529, 0.7826], ["O", 0.2921, 0.885, 0.7005], ["Si", 0.7963, 0.4319, 0.6929], ["Si", 0.1688, 0.6244, 0.5144], ["O", 0.8122, 0.1995, 0.8518], ["O", 0.5961, 0.9537, 0.5878], ["Si", 0.6194, 0.5847, 0.6838], ["O", 0.5591, 0.4868, 0.5053], ["O", 0.8145, 0.3934, 0.8651], ["Si", 0.3645, 0.7773, 0.5258], ["O", 0.0512, 0.0118, 0.9374], ["O", 0.5705, 0.7672, 0.9016], ["O", 0.6562, 0.5944, 0.9194], ["Si", 0.6754, 0.7001, 0.8962], ["Si", 0.2413, 0.8978, 0.5857], ["Si", 0.0823, 0.5492, 0.7561], ["Si", 0.1466, 0.4236, 0.8546], ["O", 0.0633, 0.3264, 0.866], ["O", 0.3348, 0.3943, 0.5532], ["O", 0.3712, 0.4559, 0.7031], ["O", 0.5174, 0.1863, 0.8981], ["O", 0.3979, 0.6463, 0.6779], ["O", 0.8521, 0.4153, 0.9848], ["Mg", 0.0356, 0.3049, 0.5627], ["O", 0.4703, 0.721, 0.5347], ["O", 0.8961, 0.3516, 0.5508], ["O", 0.2368, 0.0674, 0.7234], ["Mg", 0.9506, 0.0675, 0.5495], ["O", 0.9617, 0.5024, 0.5077], ["O", 0.064, 0.2817, 0.6124], ["O", 0.0194, 0.6207, 0.7842], ["Si", 0.8456, 0.3138, 0.7584], ["O", 0.3323, 0.8438, 0.5617], ["O", 0.3583, 0.834, 0.8351], ["O", 0.9583, 0.9861, 0.5018], ["O", 0.5029, 0.6945, 0.8215], ["O", 0.9238, 0.9686, 0.5856], ["O", 0.0851, 0.6726, 0.5417], ["Mg", 0.3048, 0.5544, 0.9052], ["O", 0.106, 0.206, 0.9268], ["O", 0.4381, 0.296, 0.9686], ["O", 0.121, 0.9674, 0.6783], ["Si", 0.5463, 0.0141, 0.553], ["Si", 0.8693, 0.4215, 0.5141], ["O", 0.8891, 0.4784, 0.6701], ["O", 0.327, 0.1752, 0.8081], ["O", 0.8166, 0.0492, 0.7585], ["Si", 0.8029, 0.9844, 0.7965], ["Si", 0.1607, 0.35, 0.777], ["O", 0.1468, 0.7578, 0.6754], ["O", 0.4225, 0.3169, 0.7619], ["O", 0.3877, 0.8326, 0.9236], ["Si", 0.6648, 0.5507, 0.5096], ["O", 0.5418, 0.0164, 0.8605], ["O", 0.7124, 0.4875, 0.8021], ["Si", 0.0788, 0.7467, 0.5779], ["Si", 0.3125, 0.6091, 0.7731], ["O", 0.8819, 0.5522, 0.8319], ["O", 0.2487, 0.0185, 0.5823], ["Si", 0.7274, 0.0982, 0.515], ["Si", 0.0446, 0.8933, 0.9273], ["O", 0.9613, 0.1586, 0.801], ["Si", 0.0512, 0.1252, 0.9551], ["O", 0.9313, 0.1661, 0.9583]]}, "structure_after_r2scan": {"lattice_angstrom": [[13.113, 0.0, 0.0], [0.0, 13.113, 0.0], [0.0, 0.0, 35.957]], "sites_fractional": [["In", 0.0302, 0.0477, 0.4539], ["In", 0.2555, 0.2589, 0.4435], ["In", 0.0094, 0.5258, 0.4542], ["In", 0.2512, 0.7506, 0.4474], ["In", 0.4804, 0.9503, 0.4648], ["In", 0.7657, 0.2768, 0.4465], ["In", 0.4631, 0.4677, 0.462], ["In", 0.7565, 0.7399, 0.4465], ["Sb", 0.1184, 0.3853, 0.408], ["Sb", 0.3912, 0.1134, 0.4158], ["Sb", 0.1257, 0.8903, 0.4113], ["Sb", 0.3812, 0.6167, 0.411], ["Sb", 0.6111, 0.3822, 0.4102], ["Sb", 0.8815, 0.1332, 0.4069], ["Sb", 0.6187, 0.8725, 0.4113], ["Sb", 0.8834, 0.6221, 0.4029], ["In", 0.0033, 0.2541, 0.3623], ["In", 0.2576, 0.0064, 0.3656], ["In", 0.0063, 0.7581, 0.3643], ["In", 0.2515, 0.5024, 0.3641], ["In", 0.502, 0.2466, 0.3653], ["In", 0.7494, 0.9995, 0.3666], ["In", 0.5009, 0.7486, 0.3646], ["In", 0.7451, 0.4975, 0.3644], ["Sb", 0.125, 0.125, 0.3191], ["Sb", 0.375, 0.375, 0.3191], ["Sb", 0.125, 0.625, 0.3191], ["Sb", 0.375, 0.875, 0.3191], ["Sb", 0.625, 0.125, 0.3191], ["Sb", 0.875, 0.375, 0.3191], ["Sb", 0.625, 0.625, 0.3191], ["Sb", 0.875, 0.875, 0.3191], ["In", 0.0, 0.0, 0.2735], ["In", 0.25, 0.25, 0.2735], ["In", 0.0, 0.5, 0.2735], ["In", 0.25, 0.75, 0.2735], ["In", 0.5, 0.0, 0.2735], ["In", 0.75, 0.25, 0.2735], ["In", 0.5, 0.5, 0.2735], ["In", 0.75, 0.75, 0.2735], ["Sb", 0.125, 0.375, 0.2279], ["Sb", 0.375, 0.125, 0.2279], ["Sb", 0.125, 0.875, 0.2279], ["Sb", 0.375, 0.625, 0.2279], ["Sb", 0.625, 0.375, 0.2279], ["Sb", 0.875, 0.125, 0.2279], ["Sb", 0.625, 0.875, 0.2279], ["Sb", 0.875, 0.625, 0.2279], ["In", 0.0, 0.25, 0.1823], ["In", 0.25, 0.0, 0.1823], ["In", 0.0, 0.75, 0.1823], ["In", 0.25, 0.5, 0.1823], ["In", 0.5, 0.25, 0.1823], ["In", 0.75, 0.0, 0.1823], ["In", 0.5, 0.75, 0.1823], ["In", 0.75, 0.5, 0.1823], ["Sb", 0.125, 0.125, 0.1368], ["Sb", 0.375, 0.375, 0.1368], ["Sb", 0.125, 0.625, 0.1368], ["Sb", 0.375, 0.875, 0.1368], ["Sb", 0.625, 0.125, 0.1368], ["Sb", 0.875, 0.375, 0.1368], ["Sb", 0.625, 0.625, 0.1368], ["Sb", 0.875, 0.875, 0.1368], ["In", 0.0022, 0.9989, 0.0906], ["In", 0.2446, 0.2571, 0.0888], ["In", 0.0186, 0.4845, 0.092], ["In", 0.2449, 0.7533, 0.0899], ["In", 0.4956, 0.003, 0.0935], ["In", 0.7454, 0.2523, 0.0918], ["In", 0.5043, 0.4936, 0.0906], ["In", 0.7485, 0.7544, 0.0948], ["Sb", 0.1308, 0.3851, 0.0334], ["Sb", 0.3672, 0.1188, 0.0472], ["Sb", 0.1107, 0.8654, 0.0417], ["Sb", 0.3771, 0.6259, 0.046], ["Sb", 0.6438, 0.3898, 0.0434], ["Sb", 0.8767, 0.1325, 0.0474], ["Sb", 0.6323, 0.8859, 0.0515], ["Sb", 0.8818, 0.6212, 0.0592], ["In", 0.9353, 0.3099, 0.0053], ["In", 0.2206, 0.0156, 0.003], ["In", 0.9863, 0.7135, 0.0006], ["In", 0.2633, 0.5311, 0.9884], ["In", 0.5012, 0.2559, 0.0145], ["In", 0.7516, 0.0019, 0.0028], ["In", 0.5153, 0.7544, 0.0093], ["In", 0.7778, 0.5469, 0.9984], ["O", 0.4733, 0.6545, 0.945], ["Si", 0.096, 0.7736, 0.8575], ["Si", 0.1218, 0.0678, 0.6962], ["O", 0.8605, 0.8519, 0.4597], ["Si", 0.146, 0.6458, 0.6432], ["O", 0.4189, 0.0146, 0.7277], ["O", 0.1342, 0.8615, 0.566], ["O", 0.9624, 0.7733, 0.5873], ["O", 0.1021, 0.118, 0.9903], ["O", 0.7021, 0.8393, 0.7191], ["O", 0.8264, 0.0655, 0.9008], ["Si", 0.6292, 0.8067, 0.6846], ["O", 0.8694, 0.0057, 0.8298], ["Mg", 0.9456, 0.2683, 0.8286], ["O", 0.3908, 0.6676, 0.8773], ["O", 0.3654, 0.8417, 0.4817], ["O", 0.0699, 0.5089, 0.8379], ["O", 0.3802, 0.687, 0.7443], ["O", 0.5255, 0.9487, 0.781], ["O", 0.7686, 0.8419, 0.5986], ["Si", 0.5256, 0.2863, 0.8701], ["Si", 0.4443, 0.3913, 0.9404], ["O", 0.8423, 0.6884, 0.9714], ["O", 0.3971, 0.4746, 0.6282], ["O", 0.1136, 0.1707, 0.6712], ["Mg", 0.7873, 0.2622, 0.569], ["O", 0.4725, 0.0097, 0.9247], ["Si", 0.1971, 0.8632, 0.6666], ["O", 0.8672, 0.3552, 0.7957], ["O", 0.6637, 0.696, 0.6679], ["Si", 0.5143, 0.4897, 0.6101], ["O", 0.2042, 0.5852, 0.7499], ["O", 0.7823, 0.2586, 0.9156], ["O", 0.5497, 0.5999, 0.7153], ["O", 0.6187, 0.8415, 0.8308], ["O", 0.7694, 0.207, 0.6159], ["O", 0.3446, 0.4641, 0.9434], ["O", 0.6199, 0.0726, 0.7301], ["O", 0.9391, 0.8333, 0.9404], ["O", 0.6314, 0.8828, 0.65], ["O", 0.4648, 0.3653, 0.8966], ["Si", 0.2825, 0.1126, 0.8397], ["Si", 0.2594, 0.4059, 0.5184], ["Si", 0.7329, 0.1252, 0.7306], ["O", 0.3071, 0.6406, 0.8109], ["O", 0.048, 0.5706, 0.6405], ["O", 0.1951, 0.3643, 0.811], ["Si", 0.4291, 0.2333, 0.7922], ["O", 0.8519, 0.8412, 0.5326], ["O", 0.7309, 0.1165, 0.9645], ["O", 0.2572, 0.6446, 0.9446], ["Si", 0.8564, 0.9171, 0.4973], ["O", 0.7563, 0.4804, 0.5196], ["O", 0.0633, 0.3756, 0.6736], ["O", 0.1304, 0.639, 0.4665], ["O", 0.2708, 0.7002, 0.5104], ["O", 0.1539, 0.7012, 0.8888], ["O", 0.5876, 0.5175, 0.6455], ["O", 0.1445, 0.1585, 0.4731], ["Si", 0.6492, 0.8658, 0.6053], ["O", 0.8339, 0.4193, 0.7325], ["O", 0.1688, 0.8161, 0.8245], ["O", 0.2248, 0.4468, 0.878], ["O", 0.3389, 0.2037, 0.5974], ["Si", 0.36, 0.4054, 0.7395], ["Mg", 0.7435, 0.5685, 0.7544], ["O", 0.7547, 0.3302, 0.6732], ["O", 0.1522, 0.6897, 0.6013], ["O", 0.4596, 0.8813, 0.9824], ["Si", 0.9964, 0.5953, 0.8205], ["Si", 0.4004, 0.928, 0.9473], ["Si", 0.4583, 0.6848, 0.7094], ["O", 0.0683, 0.6435, 0.9593], ["O", 0.6426, 0.3217, 0.8646], ["O", 0.5359, 0.9379, 0.5163], ["Si", 0.8764, 0.8626, 0.577], ["O", 0.769, 0.1369, 0.6882], ["O", 0.0579, 0.1698, 0.5403], ["Si", 0.5848, 0.9549, 0.8203], ["Si", 0.8101, 0.4525, 0.8192], ["O", 0.1637, 0.3197, 0.5189], ["O", 0.6268, 0.1082, 0.5387], ["Si", 0.0135, 0.1694, 0.7565], ["Si", 0.4733, 0.072, 0.8864], ["Si", 0.1592, 0.1914, 0.5172], ["Si", 0.0135, 0.4883, 0.6714], ["Si", 0.0446, 0.2636, 0.652], ["O", 0.7564, 0.9916, 0.4977], ["O", 0.2335, 0.5642, 0.656], ["O", 0.2511, 0.8688, 0.6263], ["O", 0.0388, 0.5535, 0.7087], ["O", 0.9345, 0.2493, 0.7364], ["O", 0.6879, 0.1725, 0.4761], ["Si", 0.8053, 0.2218, 0.657], ["Si", 0.266, 0.8863, 0.8118], ["O", 0.6864, 0.0207, 0.8125], ["O", 0.0699, 0.4296, 0.7625], ["O", 0.472, 0.2859, 0.8298], ["O", 0.8002, 0.8668, 0.782], ["O", 0.4372, 0.0662, 0.5578], ["O", 0.377, 0.4977, 0.7688], ["Si", 0.305, 0.9648, 0.7285], ["O", 0.2937, 0.9819, 0.9554], ["Si", 0.5516, 0.6824, 0.5616], ["O", 0.1948, 0.5127, 0.5173], ["Si", 0.6191, 0.7248, 0.8177], ["O", 0.8681, 0.3677, 0.4731], ["Si", 0.0884, 0.2055, 0.8787], ["O", 0.0054, 0.703, 0.8419], ["O", 0.7612, 0.8779, 0.9688], ["O", 0.0342, 0.074, 0.7287], ["Si", 0.5167, 0.045, 0.7525], ["O", 0.685, 0.6671, 0.8497], ["Si", 0.7587, 0.7791, 0.7532], ["Si", 0.813, 0.1492, 0.9346], ["O", 0.6666, 0.7131, 0.7767], ["Si", 0.8217, 0.7919, 0.9473], ["O", 0.3619, 0.1115, 0.8737], ["Si", 0.152, 0.7042, 0.9351], ["Si", 0.4523, 0.7337, 0.9104], ["Si", 0.3275, 0.1147, 0.5689], ["O", 0.5031, 0.5911, 0.5853], ["O", 0.3207, 0.3847, 0.4778], ["O", 0.7674, 0.7619, 0.908], ["Si", 0.7579, 0.2934, 0.8736], ["O", 0.8206, 0.155, 0.5338], ["O", 0.689, 0.614, 0.4684], ["O", 0.5134, 0.7928, 0.7018], ["O", 0.2791, 0.9066, 0.7679], ["Si", 0.392, 0.7061, 0.8327], ["O", 0.2448, 0.3667, 0.7387], ["Si", 0.8711, 0.095, 0.8601], ["O", 0.1803, 0.1641, 0.8551], ["O", 0.5384, 0.3844, 0.5916], ["O", 0.9276, 0.2308, 0.6605], ["O", 0.2702, 0.1507, 0.5293], ["O", 0.7394, 0.239, 0.7512], ["O", 0.627, 0.621, 0.9892], ["Si", 0.5744, 0.5798, 0.9515], ["O", 0.717, 0.5216, 0.699], ["O", 0.0487, 0.8708, 0.8797], ["O", 0.8272, 0.6859, 0.7421], ["O", 0.5411, 0.4626, 0.9542], ["Si", 0.3497, 0.5317, 0.664], ["O", 0.6512, 0.6435, 0.5395], ["O", 0.2553, 0.9961, 0.8307], ["O", 0.9823, 0.1469, 0.8691], ["O", 0.1213, 0.2308, 0.7604], ["Mg", 0.4003, 0.331, 0.5901], ["O", 0.1354, 0.8267, 0.9438], ["O", 0.5807, 0.7718, 0.5901], ["O", 0.5028, 0.1429, 0.7795], ["O", 0.2875, 0.8766, 0.6974], ["Si", 0.8002, 0.4331, 0.6891], ["Si", 0.1657, 0.6296, 0.51], ["O", 0.8082, 0.2007, 0.8475], ["O", 0.6012, 0.9655, 0.5859], ["Si", 0.6253, 0.5842, 0.6793], ["O", 0.5583, 0.4931, 0.5041], ["O", 0.8194, 0.3947, 0.8602], ["Si", 0.3635, 0.7816, 0.5222], ["O", 0.0402, 0.0069, 0.9332], ["O", 0.5657, 0.7635, 0.8969], ["O", 0.6532, 0.5943, 0.917], ["Si", 0.6721, 0.6979, 0.8928], ["Si", 0.242, 0.9009, 0.5831], ["Si", 0.0857, 0.5471, 0.7492], ["Si", 0.145, 0.4154, 0.8481], ["O", 0.0628, 0.321, 0.8624], ["O", 0.3327, 0.4011, 0.5518], ["O", 0.3753, 0.4532, 0.6983], ["O", 0.5386, 0.1761, 0.8902], ["O", 0.4029, 0.642, 0.6723], ["O", 0.8531, 0.4189, 0.9809], ["Mg", 0.0323, 0.312, 0.5604], ["O", 0.4652, 0.7189, 0.5313], ["O", 0.8921, 0.357, 0.5486], ["O", 0.2298, 0.0592, 0.7191], ["Mg", 0.9456, 0.0754, 0.5479], ["O", 0.9622, 0.51, 0.5073], ["O", 0.065, 0.2835, 0.6095], ["O", 0.0263, 0.6187, 0.7781], ["Si", 0.8406, 0.3105, 0.7537], ["O", 0.3308, 0.8476, 0.5579], ["O", 0.3651, 0.8257, 0.8291], ["O", 0.9576, 0.9922, 0.5005], ["O", 0.5037, 0.6807, 0.8173], ["O", 0.9185, 0.9736, 0.583], ["O", 0.082, 0.6834, 0.5358], ["Mg", 0.2947, 0.5525, 0.9015], ["O", 0.105, 0.1978, 0.9227], ["O", 0.4363, 0.2922, 0.9656], ["O", 0.1172, 0.9583, 0.6734], ["Si", 0.5482, 0.0182, 0.5501], ["Si", 0.8687, 0.4297, 0.5126], ["O", 0.8913, 0.4782, 0.665], ["O", 0.3221, 0.1777, 0.8041], ["O", 0.8073, 0.0533, 0.7563], ["Si", 0.7941, 0.9858, 0.7937], ["Si", 0.1576, 0.344, 0.7684], ["O", 0.1471, 0.7482, 0.6698], ["O", 0.4247, 0.3114, 0.7571], ["O", 0.3829, 0.8301, 0.9186], ["Si", 0.664, 0.5571, 0.507], ["O", 0.5205, 0.0026, 0.8537], ["O", 0.7123, 0.4828, 0.7969], ["Si", 0.0772, 0.7526, 0.5733], ["Si", 0.315, 0.6035, 0.7677], ["O", 0.8825, 0.5515, 0.823], ["O", 0.2523, 0.0218, 0.5815], ["Si", 0.7252, 0.1068, 0.5111], ["Si", 0.0405, 0.8876, 0.9241], ["O", 0.9728, 0.1554, 0.7974], ["Si", 0.0462, 0.1201, 0.9513], ["O", 0.9281, 0.1664, 0.9541]]}, "definitions": "The barrier for holes is the channel's valence edge less the insulator's, and that for electrons is the insulator's conduction edge less the channel's. By our own rule, the glass's valence edge passes over one filled level for every 20 anions, which in oxides usually puts it 0.2 to 0.7 eV under the highest, and with nitrogen can put it further. Its conduction edge passes over up to as many empty levels that are spread over fewer than ten atoms.", "notes_on_the_results": {"caveats": ["The channel has next to no gap in this calculation, and any that the real one has would lower the barrier for electrons."]}, "run_times": ["r²SCAN and HSE06 on the channel's crystal in our DFT code (8 atoms): 59 s on 16 vCPUs (AMD EPYC).", "melt, quench and vibrations of the glass with PET-MAD, 6 runs (116 atoms): 1,085 to 1,237 s each on 4 vCPUs (Intel Xeon).", "r²SCAN relaxation of the glass in our DFT code, 6 runs (116 atoms): 180 to 485 s each on 16 vCPUs (AMD EPYC, Intel Xeon).", "levels of the glass in our DFT code, once with HSE06 and twice with dielectric-dependent PBE0, 6 runs (116 atoms): 208 to 313 s each on 16 vCPUs (AMD EPYC).", "melt and quench of the insulator on the channel with PET-MAD, 10 runs (303 atoms): 1,390 to 2,011 s each on 16 vCPUs (AMD EPYC).", "r²SCAN relaxation of the stack in our DFT code, 10 runs (303 atoms): 459 to 1,261 s each on 16 vCPUs (AMD EPYC, Intel Xeon)."]}